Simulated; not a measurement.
{"formula": "HfFe2Al5", "space_group": "I4/mmm", "property": "magnetic moments under pressure", "method": {"name": "r²SCAN, from cells of slightly less and more volume with the shape and atoms relaxed, at 0 K", "program": "dft", "known_error": "In our tests of r²SCAN on three strongly magnetic metals, the net moment's fall with pressure was within 12% of the measured one in two of them, but three times too small in YFe₂, and in 29 crystals whose d ln m/d ln V was 1 or more, another meta-GGA found no magnetic order in half, and typically differed by a factor of two in the rest."}, "notes": ["The values leave out spin–orbit coupling.", "The remaining notes are on the crystal's structure and ground state.", "r²SCAN puts the magnetic metals Cr, Fe and Co too low in energy beside many of their compounds, so one that has been made can seem unstable, most of all where that element is among its competing phases.", "r²SCAN can give a metal moments that are too large, or that the real one lacks, and can choose the wrong order."], "caution": "Some of these results are doubtful; see the notes after them.", "values": {"log_moment_slope_with_log_volume": 0.92, "hydrostatic_bulk_modulus_GPa": 124}, "structure": {"cell": {"a": 3.922, "c": 15.332}, "sites": [["Hf", "2a", 0, 0, 0], ["Fe", "4e", 0, 0, 0.2456], ["Al", "2b", 0, 0, 0.5], ["Al", "8g", 0, 0.5, 0.1393]], "relaxed_in": "r²SCAN", "starting_structure": "a calculated one from the Alexandria database"}, "ground_state": {"method": "r²SCAN", "program": "dft", "energy_above_hull_meV_per_atom": 70, "magnetic_order": "ferromagnetic", "kind_of_order_is_decided_in_this_method": false}, "notes_on_the_results": {"notes": ["With 2% less and more volume (steps of 0.02 in ln V), and the shape and atoms relaxed, in the same magnetic order, the pressure changes by +2.56 and −2.38 GPa, which is a bulk modulus of 124 GPa. Each 1% of volume changes a by 0.31% and c by 0.38%.", "The integral of the spin density's size, which is 0.71 μB per atom, changes by −1.95% when squeezed and by +1.73% when stretched, so d ln m/d ln V is 0.92. The net moment changes by −0.083 and +0.069 μB per formula unit.", "Its elastic constants didn't settle whether the structure is mechanically stable, and these results are for it with its symmetry kept.", "The remaining notes are on the crystal's structure and ground state.", "The magnetic order is undecided, since the lowest states are too close to rank with confidence."]}, "run_times": {"this_property": ["r²SCAN relaxation in a fixed cell, 5 runs (8 atoms, 800 k-points, spin-polarised): from 12 s (3 steps) to 74 s (4 steps) on 16 vCPUs, summing to 2.2 min."]}}